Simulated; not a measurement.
{"material": "amorphous Ge₂₇Sb₂₅S₂₄Se₂₄", "nominal_atomic_percent": {"Ge": 27.0, "S": 24.0, "Sb": 25.0, "Se": 24.0}, "how_its_cells_were_made": "A learned potential (a NEP) cooled 6 melts of about 100 atoms (starting temperature 1200 K) at 0.7 K/ps, under 0.3 GPa, and another, PET-MAD, annealed them. VASP, in r²SCAN+rVV10 without spin, then relaxed each glass's atoms and volume at 0 K. The melts were cooled under a load, which was chosen to bring six trial glasses near their measured densities. So fast a quench leaves more disorder than a real glass has, and the composition may really crystallise or unmix.", "cell": "Number 5 of 6. One cell's values scatter about the glass's.", "atoms_in_the_cell": {"Ge": 26, "S": 23, "Sb": 24, "Se": 23}, "structure": {"method": "A learned potential's quench, last relaxed in r²SCAN+rVV10 by our DFT code.", "cubic_cell_side_angstrom": 13.978, "positions_angstrom": {"Ge": [[9.64, 7.06, 12.01], [11.16, 6.67, 0.92], [7.61, 7.97, 1.33], [3.6, 7.34, 5.05], [2.4, 10.51, 8.66], [2.92, 2.76, 6.02], [13.94, 7.99, 8.87], [11.34, 3.08, 12.79], [3.39, 12.18, 12.02], [12.63, 5.58, 10.71], [10.24, 10.39, 3.26], [12.28, 3.7, 9.03], [12.41, 7.47, 2.92], [5.75, 6.53, 2.21], [2.15, 6.17, 2.12], [3.59, 10.61, 6.47], [13.31, 2.34, 5.98], [9.16, 12.21, 10.66], [3.03, 8.85, 10.39], [5.42, 7.69, 8.02], [9.39, 7.14, 8.53], [9.74, 10.33, 0.06], [7.5, 9.27, 5.11], [6.03, 12.54, 4.21], [11.95, 6.19, 6.28], [5.72, 1.13, 11.37]], "S": [[1.33, 0.91, 5.76], [7.02, 11.6, 10.6], [2.41, 5.63, 4.26], [6.31, 10.39, 3.49], [10.92, 2.05, 9.82], [7.1, 6.4, 7.38], [11.9, 7.62, 9.65], [10.33, 7.72, 6.4], [13.95, 2.36, 8.29], [9.68, 2.85, 1.65], [12.19, 9.29, 4.13], [8.7, 9.38, 8.66], [5.73, 7.08, 4.44], [12.18, 4.61, 0.74], [1.42, 7.27, 10.43], [0.18, 10.15, 8.38], [13.68, 3.02, 12.21], [4.65, 1.71, 4.85], [1.11, 12.25, 3.56], [9.29, 11.17, 5.38], [3.51, 6.86, 7.25], [9.82, 12.77, 8.59], [10.5, 4.89, 11.34]], "Sb": [[5.54, 3.86, 2.08], [0.94, 0.66, 3.32], [12.2, 0.22, 8.73], [1.68, 11.33, 1.34], [3.59, 2.69, 12.03], [5.85, 0.49, 8.7], [10.51, 10.35, 7.36], [0.18, 5.17, 13.29], [13.22, 13.74, 12.28], [1.82, 13.71, 13.65], [12.87, 10.8, 0.87], [7.08, 4.41, 9.97], [12.16, 13.58, 0.98], [3.75, 1.34, 2.54], [9.89, 2.72, 4.11], [7.56, 1.61, 1.63], [6.31, 4.16, 6.16], [9.32, 13.05, 0.41], [7.56, 2.8, 12.29], [7.83, 2.48, 7.99], [6.02, 12.74, 12.62], [4.14, 4.21, 9.67], [13.15, 10.87, 12.0], [5.45, 4.5, 13.29]], "Se": [[9.51, 0.12, 12.01], [10.83, 4.32, 7.19], [8.91, 6.05, 0.34], [10.48, 10.4, 11.58], [11.63, 0.49, 6.24], [1.8, 4.07, 1.16], [4.05, 12.77, 5.87], [2.57, 9.41, 4.67], [5.14, 7.71, 10.39], [8.17, 0.78, 4.07], [0.19, 6.55, 6.99], [7.4, 9.58, 13.61], [2.97, 9.86, 12.54], [5.72, 9.95, 7.31], [3.69, 1.94, 8.38], [2.67, 12.62, 9.75], [8.17, 4.71, 4.47], [3.83, 7.53, 1.18], [11.86, 7.78, 12.98], [9.07, 8.15, 3.21], [4.82, 13.06, 2.0], [0.48, 7.84, 1.69], [12.4, 5.41, 4.08]]}}, "density": {"method": "The volume that VASP's r²SCAN+rVV10 gave after the learned potential's quench.", "known_error": "It was about 4% under the measured density in 32 chalcogenide glasses and films.", "g_per_cm3": 4.48}, "thermal_conductivity": {"method": "Calculated by the harmonic theory of Allen and Feldman, in r²SCAN+rVV10 without spin, by our plane-wave PAW DFT code. That relaxed the cell's atoms again at its volume, to 0.003 eV/Å, and found its force constants by perturbation theory, at 300 eV and Γ. They were interpolated to 4×4×4 wavevectors, with the long-ranged forces of the Born charges. A mode's diffusivity sums its couplings to the others by the heat flux, and we gave that sum's delta function a Gaussian's standard deviation of 0.48 meV, which is four spacings of the lower half of the modes. The modes have Bose–Einstein statistics, and the structure is frozen at every temperature. Anharmonicity, the long free paths of sound waves, any electrons' heat and a film's interfaces are left out.", "known_error": "It usually reads low, and it failed its check on changes. For about 35 chalcogenide glasses and films at room temperature, it gave a median of about 0.75 of the measured value, and 0.6 to 1.15 for eight in ten. Most bulk selenides read about 0.7, as did Ge₂Sb₂Te₅, the best-measured film, while one laboratory's films and two Te-rich glasses mostly read high. It followed the changes among bulk Ge–Ga–Se glasses, but among like tellurides it did worse than assuming none. Other temperatures are unchecked, and many such glasses soften or crystallise below 600 K.", "at_300_k_w_per_m_k": 0.156, "along_x_y_and_z_at_300_k_w_per_m_k": [0.155, 0.14, 0.171], "by_temperature_w_per_m_k": {"100 K": 0.137, "150 K": 0.147, "200 K": 0.152, "250 K": 0.154, "300 K": 0.156, "400 K": 0.157, "500 K": 0.158, "600 K": 0.158}}, "dielectric_response": {"method": "Perturbation theory in r²SCAN+rVV10 by our DFT code, on one shifted k-point, with the ions' part from the harmonic modes at Γ. One soft mode can dominate that part in a cell.", "known_error": "These weren't checked against measurements, and defect levels in a quenched cell's gap can inflate them. In 99 chalcogenide cells the electronic constant was a median 6% above that of a method in VASP, and the static one 9%. In this cell, the program warned that the k-points may be too few for this response.", "electronic_dielectric_constant": 10.5, "static_dielectric_constant": 23.3, "mean_born_charges_e": {"Ge": 2.33, "S": -2.11, "Sb": 1.1, "Se": -1.67}}, "run_times": ["r²SCAN+rVV10 relaxation, perturbation theory with a field and Allen–Feldman sums in our DFT code (96 atoms): 699 s on 16 vCPUs (AMD EPYC)."]}